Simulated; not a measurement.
{"material": "Ag(111) on ZnWO₄(010) (wolframite structure)", "family": "metal films on oxides and halides", "design": {"metal": "Ag(111)", "substrate": "ZnWO4(010)"}, "interface": "Ag(111) on ZnWO₄(010) (wolframite structure)", "metal_structure": "fcc", "model": "A clean film on a clean face, at 0 K. It is strained to a common cell with at least six of its atoms to a layer, and never to a smaller one or a multiple of that, even where the two lattices match, so it usually meets the face at many different sites. The work of adhesion is the work to part them, or twice the metal's surface energy if that is less. The contact angle follows from it by the Young–Dupré equation.", "method": "r²SCAN+rVV10 with PAW at 450 eV, in the DFT code. The learned potential PET-MAD searched for the face's reconstruction and the film's placing, and DFT relaxed the lowest that it found, with the ceramic's lower half held and the film's outer layers rigid. There is no dipole correction. Each material's crystal and surface energy, and an insulator's band edges, were calculated once beforehand, and aren't among this design's timed runs.", "check_against_measurements": {"summary": "The work of adhesion was compared with published wetting, mostly read at second hand (Harding 1970, Ogino 1973, Li 1992, Gladkikh 2015, and others). Nearly all is of liquid drops, whose works were divided by 0.78, the median ratio of the liquids' measured tensions to the calculated surface energies. On 46 pairs, changes were 0.73 J/m² off, against 0.84 for predicting none, but changes of substrate alone were no better than predicting none, and Fe, Co and Ni on silica came out about 1 J/m² too low. So the least change is supported only for a change of metal. A single contact angle, fitted to all pairs, does better, at 0.60. Pairs that reacted in the laboratory were left out, though some are allowed here, such as Ti on MgO. The angle was not scored, and the height and the barrier are unchecked. Three pairs that were found later, on Y₂O₃ and BaTiO₃, were missed by 0.4 to 0.6 J/m², and leave those figures nearly as they are. Only 16 of the listed crystals were compared, so the rest are unchecked, as are films of Sb, Bi and compounds.", "properties": {"work of adhesion": {"bar": "missed, with an error in a change of 0.73 J/m² where at most 0.45 was allowed, and 73% of signs right where 80% were needed", "least_change_taken_as_resolved": "0.8 J/m²"}}, "failed": {"a work of adhesion's change between two substrates": "an error in a change of 0.68 J/m², against a bar of 0.45 and 0.60 for predicting no change"}}, "warnings": ["A barrier below about 1 eV may be no barrier at all, since r²SCAN's Fermi level stops near its own conduction edge, which lies up to 0.8 eV below HSE06's.", "There is no Hubbard U, and no spin unless the metal is a magnet, so electrons that pass to the oxide's cations are poorly described."], "work_of_adhesion_J_per_m2": 0.65, "work_to_part_J_per_m2": 0.65, "work_to_part_before_sides_relax_J_per_m2": 0.74, "work_to_part_by_PET_MAD_J_per_m2": 0.31, "given_back_as_sides_relax_J_per_m2": {"film": 0.0, "ceramic": 0.09}, "contact_angle_degrees": 118, "metal_surface_energy_J_per_m2": 1.24, "ceramic_surface_energy_mean_of_both_faces_J_per_m2": 0.68, "first_layer_above_highest_ceramic_atom_angstrom": 2.46, "first_layer_to_nearest_ceramic_atom": {"Ag–O": {"least_angstrom": 2.5, "mean_angstrom": 2.82, "film_atoms": 10, "film_atoms_near_the_least": 6, "near_means_within_angstrom": 0.35}, "Ag–Zn": {"least_angstrom": 3.07, "mean_angstrom": 3.34, "film_atoms": 10, "film_atoms_near_the_least": 6, "near_means_within_angstrom": 0.35}, "Ag–W": {"least_angstrom": 3.79, "mean_angstrom": 4.01, "film_atoms": 10, "film_atoms_near_the_least": 8, "near_means_within_angstrom": 0.35}}, "in_the_top_angstrom_of_a_cell_of_the_bare_face": "2 O and 1 Zn", "area_angstrom2": 68.5, "film_principal_strains": [-0.0169, -0.0316], "angle_as_laid_between_film_shortest_in_plane_bond_and_face_shortest_repeat_degrees": 0.0, "k_mesh": [5, 2, 1], "electron_barrier_with_HSE06_edges_eV": 0.71, "ceramic_HSE06_gap_on_its_mesh_eV": 4.42, "barrier_range_over_the_middle_atoms_eV": 0.06, "barrier_definition": "The bulk's HSE06 conduction edge, lined up on the electrostatic potential at the slab's middle atoms, less the slab's r²SCAN+rVV10 Fermi level. The range is the span of those atoms' line-ups. That span is between single sites of a thin, relaxed slab, and isn't the mean's error. In 173 test designs the innermost atoms alone moved the mean by at most about 0.25 eV.", "bulk_HSE06_and_r2SCAN_edges_seconds_on_16_CPUs": 89, "crystals": ["ZnWO₄ is indexed in P2/c, with a = 4.657 Å, b = 5.696 Å, c = 4.901 Å, β = 90.5°, as DFT relaxed it. It started from the Crystallography Open Database's entry 1520641, which PET-MAD relaxed first."], "structure_relaxed_by_PET_MAD": {"cell_angstrom": [[-4.901, 0.0, 0.0], [0.114, -13.971, 0.0], [0.0, 0.0, 30.772]], "elements": ["O", "O", "O", "O", "O", "O", "Zn", "Zn", "Zn", "W", "W", "W", "O", "O", "O", "O", "O", "O", "O", "O", "O", "O", "O", "O", "W", "W", "W", "Zn", "Zn", "Zn", "O", "O", "O", "O", "O", "O", "O", "O", "O", "O", "O", "O", "Zn", "Zn", "Zn", "W", "W", "W", "O", "O", "O", "O", "O", "O", "O", "O", "O", "O", "O", "O", "W", "W", "W", "Zn", "Zn", "Zn", "O", "O", "O", "O", "O", "O", "Ag", "Ag", "Ag", "Ag", "Ag", "Ag", "Ag", "Ag", "Ag", "Ag", "Ag", "Ag", "Ag", "Ag", "Ag", "Ag", "Ag", "Ag", "Ag", "Ag", "Ag", "Ag", "Ag", "Ag", "Ag", "Ag", "Ag", "Ag", "Ag", "Ag", "Ag", "Ag", "Ag", "Ag", "Ag", "Ag", "Ag", "Ag", "Ag", "Ag"], "positions_angstrom": [[-2.04, -8.113, 5.503], [-2.078, -3.456, 5.503], [-2.002, -12.769, 5.503], [-0.279, -5.847, 5.5], [-0.317, -1.19, 5.5], [-0.241, -10.504, 5.5], [-3.591, -9.308, 6.032], [-3.629, -4.651, 6.032], [-3.553, -13.964, 6.032], [-1.161, -6.977, 6.558], [-1.199, -2.32, 6.558], [-1.123, -11.633, 6.558], [-4.554, -8.014, 7.081], [-4.592, -3.357, 7.081], [-4.516, -12.67, 7.081], [-2.671, -5.949, 7.081], [-2.709, -1.292, 7.081], [-2.633, -10.606, 7.081], [-0.248, -5.97, 8.253], [-0.286, -1.313, 8.253], [-0.21, -10.627, 8.253], [-2.083, -7.998, 8.256], [-2.121, -3.341, 8.256], [-2.045, -12.655, 8.256], [-3.616, -6.988, 8.725], [-3.654, -2.331, 8.725], [-3.578, -11.645, 8.725], [-1.186, -4.659, 9.477], [-1.225, -0.002, 9.477], [-1.148, -9.316, 9.477], [-2.878, -5.79, 9.826], [-2.916, -1.134, 9.826], [-2.84, -10.447, 9.826], [-4.36, -8.18, 9.826], [-4.398, -3.523, 9.826], [-4.322, -12.837, 9.826], [-1.906, -8.184, 11.248], [-1.948, -3.524, 11.241], [-1.866, -12.84, 11.247], [-0.432, -5.791, 11.248], [-0.472, -1.133, 11.246], [-0.389, -10.449, 11.242], [-3.598, -9.316, 11.507], [-3.637, -4.662, 11.507], [-3.675, -0.003, 11.504], [-1.168, -6.988, 12.339], [-1.212, -2.33, 12.333], [-1.125, -11.644, 12.334], [-4.525, -7.998, 12.808], [-4.572, -3.342, 12.802], [-4.482, -12.655, 12.804], [-2.714, -5.977, 12.808], [-2.758, -1.319, 12.804], [-2.669, -10.632, 12.804], [-0.244, -5.956, 14.014], [-0.286, -1.292, 14.011], [-0.198, -10.607, 14.003], [-2.093, -8.019, 14.014], [-2.143, -3.37, 14.0], [-2.054, -12.684, 14.011], [-3.618, -6.984, 14.462], [-3.663, -2.328, 14.449], [-3.575, -11.643, 14.451], [-1.193, -4.657, 15.106], [-1.225, -0.001, 15.133], [-1.143, -9.315, 15.11], [-2.778, -5.837, 15.567], [-2.806, -1.204, 15.564], [-2.723, -10.504, 15.556], [-4.456, -8.134, 15.567], [-4.517, -3.468, 15.554], [-4.43, -12.771, 15.565], [-7.289, -10.443, 18.032], [-4.864, -9.045, 18.034], [-7.272, -13.245, 18.101], [-4.846, -11.847, 18.053], [-7.245, -16.032, 18.053], [-4.827, -14.634, 18.098], [-7.226, -18.837, 18.03], [-4.795, -17.438, 18.031], [-7.202, -21.628, 18.109], [-4.781, -20.224, 18.112], [-4.012, -10.432, 20.457], [-6.476, -9.041, 20.484], [-3.996, -13.222, 20.509], [-6.455, -11.824, 20.486], [-3.969, -16.025, 20.48], [-6.438, -14.628, 20.512], [-3.944, -18.809, 20.485], [-6.408, -17.418, 20.455], [-3.927, -21.613, 20.507], [-6.392, -20.208, 20.514], [-5.635, -10.422, 22.919], [-3.196, -9.025, 22.919], [-5.612, -13.216, 22.919], [-3.173, -11.819, 22.919], [-5.589, -16.01, 22.919], [-3.15, -14.613, 22.919], [-5.566, -18.804, 22.919], [-3.127, -17.407, 22.919], [-5.544, -21.598, 22.919], [-3.104, -20.202, 22.919], [-7.268, -10.422, 25.272], [-4.829, -9.025, 25.272], [-7.246, -13.216, 25.272], [-4.806, -11.819, 25.272], [-7.223, -16.01, 25.272], [-4.784, -14.613, 25.272], [-7.2, -18.804, 25.272], [-4.761, -17.407, 25.272], [-7.177, -21.598, 25.272], [-4.738, -20.201, 25.272]]}, "structure_relaxed_by_DFT": {"cell_angstrom": [[-4.901, 0.0, 0.0], [0.114, -13.971, 0.0], [0.0, 0.0, 30.772]], "elements": ["O", "O", "O", "O", "O", "O", "Zn", "Zn", "Zn", "W", "W", "W", "O", "O", "O", "O", "O", "O", "O", "O", "O", "O", "O", "O", "W", "W", "W", "Zn", "Zn", "Zn", "O", "O", "O", "O", "O", "O", "O", "O", "O", "O", "O", "O", "Zn", "Zn", "Zn", "W", "W", "W", "O", "O", "O", "O", "O", "O", "O", "O", "O", "O", "O", "O", "W", "W", "W", "Zn", "Zn", "Zn", "O", "O", "O", "O", "O", "O", "Ag", "Ag", "Ag", "Ag", "Ag", "Ag", "Ag", "Ag", "Ag", "Ag", "Ag", "Ag", "Ag", "Ag", "Ag", "Ag", "Ag", "Ag", "Ag", "Ag", "Ag", "Ag", "Ag", "Ag", "Ag", "Ag", "Ag", "Ag", "Ag", "Ag", "Ag", "Ag", "Ag", "Ag", "Ag", "Ag", "Ag", "Ag", "Ag", "Ag"], "positions_angstrom": [[-2.04, -8.113, 5.503], [-2.078, -3.456, 5.503], [-2.002, -12.769, 5.503], [-0.279, -5.847, 5.5], [-0.317, -1.19, 5.5], [-0.241, -10.504, 5.5], [-3.591, -9.308, 6.032], [-3.629, -4.651, 6.032], [-3.553, -13.964, 6.032], [-1.161, -6.977, 6.558], [-1.199, -2.32, 6.558], [-1.123, -11.633, 6.558], [-4.554, -8.014, 7.081], [-4.592, -3.357, 7.081], [-4.516, -12.67, 7.081], [-2.671, -5.949, 7.081], [-2.709, -1.292, 7.081], [-2.633, -10.606, 7.081], [-0.248, -5.97, 8.253], [-0.286, -1.313, 8.253], [-0.21, -10.627, 8.253], [-2.083, -7.998, 8.256], [-2.121, -3.341, 8.256], [-2.045, -12.655, 8.256], [-3.616, -6.988, 8.725], [-3.654, -2.331, 8.725], [-3.578, -11.645, 8.725], [-1.186, -4.659, 9.477], [-1.225, -0.002, 9.477], [-1.148, -9.316, 9.477], [-2.878, -5.79, 9.826], [-2.916, -1.134, 9.826], [-2.84, -10.447, 9.826], [-4.36, -8.18, 9.826], [-4.398, -3.523, 9.826], [-4.322, -12.837, 9.826], [-1.908, -8.18, 11.216], [-1.953, -3.514, 11.222], [-1.864, -12.838, 11.228], [-0.429, -5.789, 11.216], [-0.472, -1.132, 11.227], [-0.383, -10.456, 11.22], [-3.596, -9.32, 11.554], [-3.642, -4.65, 11.554], [-3.676, -0.0, 11.552], [-1.169, -6.984, 12.321], [-1.219, -2.321, 12.335], [-1.116, -11.649, 12.334], [-4.525, -7.993, 12.77], [-4.577, -3.334, 12.777], [-4.469, -12.652, 12.782], [-2.714, -5.974, 12.77], [-2.767, -1.316, 12.782], [-2.659, -10.634, 12.776], [-0.255, -5.95, 13.975], [-0.309, -1.284, 14.0], [-0.199, -10.605, 13.978], [-2.082, -8.016, 13.975], [-2.135, -3.362, 13.981], [-2.025, -12.682, 14.0], [-3.619, -6.982, 14.43], [-3.675, -2.325, 14.436], [-3.56, -11.64, 14.436], [-1.196, -4.657, 15.151], [-1.224, 0.003, 15.243], [-1.14, -9.31, 15.144], [-2.799, -5.839, 15.53], [-2.854, -1.198, 15.551], [-2.738, -10.484, 15.528], [-4.44, -8.127, 15.53], [-4.499, -3.48, 15.528], [-4.382, -12.765, 15.552], [-7.287, -10.447, 18.006], [-4.872, -9.053, 17.99], [-7.261, -13.25, 18.003], [-4.846, -11.85, 18.003], [-7.246, -16.037, 18.014], [-4.835, -14.638, 17.995], [-7.222, -18.832, 17.997], [-4.805, -17.439, 17.996], [-7.198, -21.633, 18.04], [-4.783, -20.223, 18.032], [-4.015, -10.443, 20.387], [-6.478, -9.046, 20.408], [-3.988, -13.233, 20.402], [-6.458, -11.837, 20.405], [-3.97, -16.026, 20.389], [-6.432, -14.631, 20.417], [-3.945, -18.819, 20.402], [-6.411, -17.424, 20.394], [-3.925, -21.616, 20.408], [-6.391, -20.218, 20.422], [-5.63, -10.417, 22.8], [-3.191, -9.02, 22.8], [-5.607, -13.211, 22.8], [-3.168, -11.814, 22.8], [-5.584, -16.005, 22.8], [-3.145, -14.608, 22.8], [-5.561, -18.8, 22.8], [-3.122, -17.402, 22.8], [-5.538, -21.594, 22.8], [-3.099, -20.197, 22.8], [-7.264, -10.417, 25.153], [-4.824, -9.02, 25.153], [-7.241, -13.211, 25.153], [-4.802, -11.814, 25.153], [-7.218, -16.005, 25.153], [-4.779, -14.608, 25.153], [-7.195, -18.8, 25.153], [-4.756, -17.402, 25.153], [-7.172, -21.594, 25.153], [-4.733, -20.196, 25.153]]}, "run_times": ["search of a film's placings with PET-MAD (112 atoms): 103 s on 16 vCPUs (AMD EPYC).", "r²SCAN+rVV10 relaxation of a slab, 5 runs (40 to 112 atoms): 64 to 400 s each on 16 vCPUs (AMD EPYC).", "r²SCAN+rVV10 levels of a slab (112 atoms): 115 s on 16 vCPUs (AMD EPYC)."]}